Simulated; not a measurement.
{"film": "amorphous TiSi₂O₆", "guest": "Mn", "charge": "+2", "method": "Plane-wave PAW DFT in our DFT code, at Γ, in fixed periodic cells with one added atom of the guest. Many starts were proposed by a learned potential, and r²SCAN found every structure here, with a cutoff of 330 eV, coarse grids and a held total spin. Energies are single points at those structures, with a free spin and the program's search for lower electronic states, in r²SCAN, r²SCAN+rVV10 and PBEsol at 570 eV, and in HSE06 and DD-PBE0 at 510 eV. (The cutoffs are smooth, and the program's warnings quote their upper ends, 10% higher.) Another method may prefer another site, spin or path than r²SCAN's. DD-PBE0 is PBE0 with 1/ε∞ of exact exchange, here 0.37. A full shell with a wide gap was tested for a magnetic state only in r²SCAN. There is no spin–orbit coupling, and no thermal or zero-point term. A cell's highest filled and lowest empty Kohn–Sham levels are given where they lie at the guest, shifted for its images, which can put them outside the gap.", "cells": "The film is modelled by 5 periodic cells, with no surface, which were chosen from 8 for a low energy and a wide gap. They were quenched from the melt, with springs to keep hot anions from pairing: 3 by the learned potential NEP89, under 1 GPa, at a median of about 10 K/ps and 2 by the learned potential PET-MAD-S 1.6 at a median of about 300 K/ps. The learned potential PET-MAD-S 1.6 then annealed each briefly and kept whichever of 210 or more local disturbances lowered it, and r²SCAN+rVV10 relaxed it to zero stress. This record uses 2 of them.", "check_against_measurements": "This film and charge haven't been checked. In the method's main check, which it missed, singly charged ions' barriers in SiO₂ and As₂Se₃ were about a quarter too low. Six looser comparisons were from 56% too low to 31% too high, and four disputed or doubtful measurements were missed by factors of 2 to 9.", "known_errors": "Cells' barriers scatter by a median 21% of their mean. A missed chain leaves a barrier too high, and a missed site too low. Searched twice as hard from another seed, 11 barriers under 2.8 eV moved by a mean of 7% (37% at worst). Higher ones are usually too high: 11 moved by a mean of 12% (39% at worst), mostly downwards. The RPA, at r²SCAN's structures, differed from 113 full shells' barriers by a mean of 4%, and VASP's r²SCAN from 14 barriers by 1%. In cells four times as large, 9 barriers at charge +1 moved by a mean of 1.4%, and 3 other saddles weren't found again. Real films have rarer and deeper traps, and other defects, than a few small cells do.", "film_alone": {"atoms_in_a_cell": {"O": 72, "Si": 24, "Ti": 12}, "density_g_per_cm3": 2.47, "r²SCAN_permittivity_at_Γ_as_a_median_of_three_cells": {"static": 5.7, "optical": 2.7}, "gap_at_Γ_eV": {"r²SCAN": 3.78, "r²SCAN+rVV10": 3.78, "PBEsol": 3.38, "HSE06": 5.08, "DD-PBE0": 7.1}}, "definitions": "A cell's barrier is the highest top on the lowest chain of hops found that takes the guest from its lowest site to a site at least 10 Å away, and counts from the lowest site. The search, in r²SCAN, pulled the guest from the low sites in many directions, ran elastic bands between some of them, converged the saddles that mattered, and relaxed to both sides of each. The other methods were run only at the first site and r²SCAN's one or two highest tops, so they can miss their own highest. It's that atom's own barrier, with no field and no other defect. The charge is the whole cell's, and the barrier has no correction for its images. The film's strain energy is that of its atoms as they stand, with the guest taken away, over the untouched film. Its lasting change compares the last site with the first, each emptied and relaxed. Two of the film's atoms count as bonded up to 0.33 Å over their covalent radii's sum, unless both are Si, Ge, B or P and they share two or more N, O or C neighbours. A bond is listed as broken or made only if their distance also changes by over 0.5 Å, and a metal's contacts with metals, Si or Ge aren't listed.", "this_charge's_mean_energy_over_the_stablest_at_mid-gap_eV": {"r²SCAN": 0.0, "HSE06": 0.0}, "mean_barrier_eV": {"r²SCAN": 1.58, "r²SCAN+rVV10": 1.6, "PBEsol": 1.6, "HSE06": 1.54, "DD-PBE0": 1.69}, "methods_spread_percent_of_r²SCAN's": 9, "methods_agree_on_the_cells'_order": true, "rates": {"about": "log₁₀ of the rate a second of such a move, from each method's mean barrier, with an assumed prefactor of 10¹³ a second, no field, and the film and the charge unchanged. An error of 0.2 eV is 1.5 powers of ten at 400 °C.", "100 °C": {"r²SCAN": -8.3, "r²SCAN+rVV10": -8.6, "PBEsol": -8.6, "HSE06": -7.8, "DD-PBE0": -9.8, "r²SCAN's_slowest_and_fastest_cells": [-12.6, -4.2]}, "400 °C": {"r²SCAN": 1.2, "r²SCAN+rVV10": 1.0, "PBEsol": 1.0, "HSE06": 1.5, "DD-PBE0": 0.3, "r²SCAN's_slowest_and_fastest_cells": [-1.2, 3.5]}}, "by_cell": {"cell 1": {"search": "178 pulls and 10 bands met 87 sites and 26 converged saddles, in 6,839 force calls, of which the last 4,274 gained little or nothing.", "barrier_eV": {"r²SCAN": 1.89, "r²SCAN+rVV10": 1.94, "PBEsol": 1.91, "HSE06": 1.64, "DD-PBE0": 1.73}, "r²SCAN": {"lowest_site": {"film's_bonds_changed": {"broken": {"Ti–O": 2}, "made": {"Ti–O": 4}}, "neighbours_Å": "O 1.92, O 2.09, O 2.18, O 2.26", "guest's_Bader_charge_e": 1.54, "cell's_moment_μB": 5.0, "guest's_Hirshfeld_moment_μB": 4.58, "highest_filled_level": {"over_the_film's_valence_edge_eV": 0.37, "share_on_the_guest": 0.64}, "film's_strain_energy_eV": 3.09, "atoms_within_3.6_Å_of_the_guest_xyz": "O -1.68 -0.92 -0.15; O 1.52 0.78 1.21; O 0.94 -0.56 -1.88; O 0.41 -1.26 1.84; O 0.56 -2.79 -0.58; O -1.89 1.87 -1.19; Si 1.26 -0.16 2.75; Si 0.59 -2.16 -2.05; Ti 0.31 -3.03 1.22; Si -3.16 -0.86 0.44; O 1.34 2.12 -2.41; Si 2.62 2.03 1.18; Si -2.89 2.07 0.12; O -1.98 2.67 1.34"}, "highest_top": {"distance_from_the_lowest_site_Å": 5.7, "film's_bonds_changed_since_then": {"broken": {"Ti–O": 3}, "made": {"Ti–O": 1}}, "neighbours_Å": "O 2.09, O 2.10, O 2.36, O 2.57, O 2.58", "guest's_Bader_charge_e": 1.6, "cell's_moment_μB": 5.0, "guest's_Hirshfeld_moment_μB": 4.72, "lowest_empty_level": {"over_the_film's_valence_edge_eV": 2.13, "share_on_the_guest": 0.91}, "film's_strain_energy_eV": 1.84, "atoms_within_3.6_Å_of_the_guest_xyz": "O 2.07 -0.04 0.34; O -1.43 0.48 1.46; O -1.02 -1.91 0.92; O 1.24 -2.11 -0.77; O 1.33 2.17 -0.46; Si -1.42 -1.03 2.25; Si 2.43 -1.67 0.26; Si 2.76 1.42 -0.12; O -2.74 1.77 -0.41; Si -2.97 1.17 1.08; O -0.20 -1.11 3.27"}, "hops": [{"top_eV": 1.75, "neighbours_at_the_top_Å": "O 2.00, O 2.08, O 2.54", "next_site_eV": 1.53, "neighbours_there_Å": "O 2.07, O 2.15, O 2.19, O 2.34", "guest_moves_Å": 5.0, "film's_largest_move_Å": 1.3, "lesser_sites_passed": 1}, {"top_eV": 1.89, "neighbours_at_the_top_Å": "O 2.09, O 2.10, O 2.36, O 2.57, O 2.58", "next_site_eV": 0.41, "neighbours_there_Å": "O 1.93, O 2.02, O 2.17, O 2.35, O 2.35", "guest_moves_Å": 6.2, "film's_largest_move_Å": 0.6, "lesser_sites_passed": 4}, {"top_eV": 1.19, "neighbours_at_the_top_Å": "O 1.93, O 2.02, O 2.03, O 2.41", "next_site_eV": 0.47, "neighbours_there_Å": "O 1.97, O 2.08, O 2.11, O 2.27, O 2.62", "guest_moves_Å": 3.0, "film's_largest_move_Å": 1.3, "lesser_sites_passed": 2}, {"top_eV": 0.66, "neighbours_at_the_top_Å": "O 2.00, O 2.07, O 2.11, O 2.35", "next_site_eV": 0.36, "neighbours_there_Å": "O 2.08, O 2.14, O 2.20, O 2.25, O 2.40", "guest_moves_Å": 1.0, "film's_largest_move_Å": 1.0}, {"top_eV": 0.97, "neighbours_at_the_top_Å": "O 2.00, O 2.08, O 2.33, O 2.36, O 2.48", "next_site_eV": 0.5, "neighbours_there_Å": "O 2.09, O 2.22, O 2.27, O 2.31, O 2.33, O 2.37", "guest_moves_Å": 2.6, "film's_largest_move_Å": 0.7}, {"top_eV": 0.73, "neighbours_at_the_top_Å": "O 2.07, O 2.08, O 2.18, O 2.26, O 2.39, O 2.46", "next_site_eV": 0.68, "neighbours_there_Å": "O 2.02, O 2.04, O 2.15, O 2.16, O 2.39, O 2.62", "guest_moves_Å": 0.4, "film's_largest_move_Å": 0.8}], "film's_bonds_changed_at_the_end": {"broken": {"Si–O": 1, "Ti–O": 5}, "made": {"Ti–O": 2}}, "lasting_change_in_the_film_eV": 0.0}}, "cell 2": {"search": "202 pulls and 16 bands met 62 sites and 16 converged saddles, in 6,482 force calls, of which the last 3,862 gained little or nothing.", "barrier_eV": {"r²SCAN": 1.27, "r²SCAN+rVV10": 1.27, "PBEsol": 1.28, "HSE06": 1.44, "DD-PBE0": 1.65}, "r²SCAN": {"lowest_site": {"film's_bonds_changed": "none", "neighbours_Å": "O 1.94, O 2.10, O 2.21, O 2.24, O 2.57", "guest's_Bader_charge_e": 1.55, "cell's_moment_μB": 5.0, "guest's_Hirshfeld_moment_μB": 4.6, "highest_filled_level": {"over_the_film's_valence_edge_eV": -0.56, "share_on_the_guest": 0.66}, "film's_strain_energy_eV": 1.76, "atoms_within_3.6_Å_of_the_guest_xyz": "O -1.19 0.10 1.52; O 1.15 -0.88 -1.53; O -0.82 1.64 -1.25; O 1.57 1.57 -0.33; O 2.04 -0.02 1.56; Si 0.70 2.16 -1.61; O 1.78 -2.36 0.56; Si 2.48 1.46 1.04; O -0.60 2.71 1.41; Si 2.32 -1.92 -0.90; Si -2.14 -0.87 2.46; Si 2.27 -1.61 1.94; Si 1.41 -0.23 -3.09; Ti -2.08 1.84 2.00; O 1.18 1.36 -2.92"}, "highest_top": {"distance_from_the_lowest_site_Å": 3.0, "film's_bonds_changed_since_then": {"made": {"Ti–O": 2}}, "neighbours_Å": "O 2.01, O 2.14, O 2.46, O 2.50", "guest's_Bader_charge_e": 1.57, "cell's_moment_μB": 5.0, "guest's_Hirshfeld_moment_μB": 4.71, "film's_strain_energy_eV": 2.54, "atoms_within_3.6_Å_of_the_guest_xyz": "O -0.92 -1.53 0.94; O 1.62 1.34 -0.41; O 0.56 -0.79 -2.26; O -1.26 0.82 1.99; Si 2.96 0.68 0.41; O 2.39 0.33 1.89; Ti -1.12 -0.96 2.79; O 1.40 -2.96 -0.38; O 3.32 -0.56 -0.57; Si 2.03 2.13 -1.90; Si 0.25 0.28 -3.48; Ti -2.11 -2.83 0.09; Ti 1.42 -2.50 -2.12"}, "hops": [{"top_eV": 1.27, "neighbours_at_the_top_Å": "O 2.01, O 2.14, O 2.46, O 2.50", "next_site_eV": 0.67, "neighbours_there_Å": "O 2.06, O 2.15, O 2.16, O 2.46, O 2.51", "guest_moves_Å": 3.8, "film's_largest_move_Å": 0.6, "lesser_sites_passed": 1}, {"top_eV": 0.82, "neighbours_at_the_top_Å": "O 2.02, O 2.05, O 2.41, O 2.63", "next_site_eV": 0.16, "neighbours_there_Å": "O 2.06, O 2.11, O 2.13, O 2.24", "guest_moves_Å": 2.4, "film's_largest_move_Å": 0.8}, {"top_eV": 0.83, "neighbours_at_the_top_Å": "O 2.06, O 2.12, O 2.25, O 2.40, O 2.58", "next_site_eV": 0.66, "neighbours_there_Å": "O 2.07, O 2.08, O 2.19, O 2.24", "guest_moves_Å": 3.0, "film's_largest_move_Å": 0.8, "lesser_sites_passed": 1}, {"top_eV": 1.22, "neighbours_at_the_top_Å": "O 1.99, O 2.13, O 2.17, O 2.61", "next_site_eV": 0.58, "neighbours_there_Å": "O 2.03, O 2.14, O 2.16, O 2.38", "guest_moves_Å": 3.4, "film's_largest_move_Å": 0.6}, {"top_eV": 0.74, "neighbours_at_the_top_Å": "O 2.04, O 2.10, O 2.29", "next_site_eV": 0.31, "neighbours_there_Å": "O 2.11, O 2.14, O 2.15, O 2.21, O 2.51", "guest_moves_Å": 1.7, "film's_largest_move_Å": 0.5}, {"top_eV": 0.76, "neighbours_at_the_top_Å": "O 1.97, O 2.05, O 2.10, O 2.30", "next_site_eV": 0.24, "neighbours_there_Å": "O 2.12, O 2.14, O 2.19, O 2.23, O 2.28", "guest_moves_Å": 3.6, "film's_largest_move_Å": 0.8}], "film's_bonds_changed_at_the_end": {"made": {"Ti–O": 4}}, "lasting_change_in_the_film_eV": 0.0}}}, "run_times": ["further relaxations at one charge, in r²SCAN at the searches' cutoff, in our DFT code, 2 runs (109 atoms): 116 to 198 s each on one H100.", "a stretch of the search for hops, in r²SCAN at the searches' cutoff, in our DFT code, 2 runs (109 atoms): 1,236 to 1,306 s each on one H100.", "bands that could complete a lower chain, in r²SCAN at the searches' cutoff, in our DFT code, 2 runs (109 atoms): 25 to 71 s each on one H100.", "single points in r²SCAN, with the search for lower states, in our DFT code, 7 runs (108 to 109 atoms): 290 to 859 s each on 8 vCPUs (AMD EPYC 9755).", "single points in r²SCAN, then r²SCAN+rVV10, then PBEsol, with the search for lower states, in our DFT code, 6 runs (109 atoms): 248 to 402 s each on 8 vCPUs (AMD EPYC 9755).", "single points in HSE06, then DD-PBE0, with the search for lower states, in our DFT code, 6 runs (109 atoms): 29 to 38 s each on one H100.", "relaxations of the film with the guest taken out, in r²SCAN at the searches' cutoff, in our DFT code, 2 runs (108 atoms): 394 to 566 s each on 4 vCPUs (AMD EPYC 9755)."]}